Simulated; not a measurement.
{"formula": "CeAuZn", "space_group": "Pnma", "property": "a calculation that gave no result", "of": {"calculation": "magnetocrystalline anisotropy", "settings": {"functional": "r2SCAN", "self-consistent": false}}, "method": {"name": "magnetocrystalline anisotropy, for the crystal as relaxed in r²SCAN", "program": "dft"}, "notes": ["The remaining notes are on the crystal's structure and ground state.", "r²SCAN leaves the 4f electron of trivalent Ce at the Fermi level, which can make an insulator a metal. A partly filled 4f shell has several states in r²SCAN, and a calculation can end in one that is up to 0.1 eV per atom above the lowest.", "r²SCAN can give a metal moments that are too large, or that the real one lacks, and can choose the wrong order."], "caution": "The crystal's structure or ground state is in some doubt; see the notes after the results.", "structure": {"cell": {"a": 7.126, "b": 4.628, "c": 7.985}, "sites": [["Ce", "4c", 0.0074, 0.25, 0.2191], ["Au", "4c", 0.2785, 0.25, 0.9126], ["Zn", "4c", 0.1975, 0.25, 0.5812]], "relaxed_in": "r²SCAN", "starting_structure": "a calculated one from the Materials Project"}, "ground_state": {"method": "r²SCAN", "program": "dft", "energy_above_hull_meV_per_atom": 0, "magnetic_order": "antiferromagnetic", "kind_of_order_is_decided_in_this_method": false}, "notes_on_the_results": {"notes": ["The anisotropy is not settled, since the spins' response to spin–orbit coupling could not be solved.", "The remaining notes are on the crystal's structure and ground state.", "Learned potentials relaxed some other structures of this formula and put them higher, and DFT didn't calculate them, so one may still be lower.", "The magnetic order is undecided, since the lowest states are too close to rank with confidence."]}, "run_times": {"this_calculation": ["r²SCAN single point with force-theorem magnetic anisotropy, stopped by an error (12 atoms, 192 k-points, spin-polarised): 5.5 min on 16 vCPUs (AMD EPYC)."]}}